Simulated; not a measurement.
{"formula": "RbCeSn2Br8", "space_group": "P-1", "property": "Mössbauer parameters", "of": {"nucleus": "119Sn"}, "method": {"name": "r²SCAN", "program": "dft", "known_error": "In our tests its isomer shifts missed 27 measured ones by 0.12 mm/s on average, and its splittings were typically a quarter off, and too large for tin(II)."}, "notes": ["The parameters are for atoms at rest. Velocities are for the γ ray of 23.87 keV. They are calculated without the U, on the structure and in the magnetic order that r²SCAN+U gave. The splitting has the sign of eQVzz, for the excited level's tabulated quadrupole moment Q of −132 mb (Stone, IAEA, INDC(NDS)-0833, 2021).", "The hyperfine field rests on the calculated magnetic order, leaves out its orbital and dipolar parts, and isn't given as a value. At Sb in Pd₂MnSb it was 15% too large (Phys. Rev. C 13, OSTI 7362589).", "The isomer shift is against CaSnO₃ or SnO₂, from the density at the nucleus by a straight line that is fitted to the measured shifts of 27 sites. How well it ranks similar crystals hasn't been tested.", "Spin–orbit coupling is left out, which can move the gradients at and beside Ce and Sn. In our tests it moved some heavy elements' by next to nothing, and Bi's in Bi₂Se₃ by over half.", "The gradients are those of the magnetic state, whose order, uneven filling of the orbitals or slight distortion can give a site a gradient or an asymmetry that the structure's symmetry forbids.", "The remaining notes are on the crystal's structure and ground state.", "In our tests on UO₂, CeO₂ and CeF₃, the gap in r²SCAN+U was about 1 to 3 eV too narrow (against the measured gaps in Chen and Kaltsoyannis, J. Phys. Chem. C 126, 11426, 2022; Lukens et al., Chemical Science, 2023; and Itoh et al., Journal of Luminescence, 2009).", "r²SCAN+U can choose the wrong magnetic order, or give one to a crystal that really has none."], "caution": "The crystal's structure or ground state is in some doubt; see the notes after the results.", "structure": {"cell": {"a": 6.696, "b": 7.282, "c": 9.646, "alpha": 85.1, "beta": 87.58, "gamma": 88.65}, "sites": [["Rb", "1a", 0, 0, 0], ["Ce", "1b", 0, 0, 0.5], ["Sn", "2i", 0.4995, 0.4883, 0.2479], ["Br", "2i", 0.2381, 0.8319, 0.2854], ["Br", "2i", 0.2471, 0.3359, 0.4672], ["Br", "2i", 0.2685, 0.8616, 0.7199], ["Br", "2i", 0.2588, 0.3836, 0.0566]], "relaxed_in": "r²SCAN+U (U = 1 eV on Ce)", "starting_structure": "a calculated one from the Alexandria database"}, "values": {"sites": {"Sn": {"isomer_shift_mm_per_s": 3.91, "quadrupole_splitting_mm_per_s": 1.07, "Vzz_1e21_V_per_m2": -12.7, "asymmetry": 0.24, "Vzz_axis": "at 17° to its shortest bond (to Br)", "contact_hyperfine_field_T": null}}}, "ground_state": {"method": "r²SCAN+U", "program": "dft", "energy_above_hull_meV_per_atom": 54, "magnetic_order": "ferromagnetic", "kind_of_order_is_decided_in_this_method": false}, "notes_on_the_results": {"notes": ["At Sn the calculation gives a contact hyperfine field of −1.5 T, counted as positive along the crystal's net spin moment.", "By Löwdin's projections, Sn's valence shell holds 1.92 s and 1.44 p electrons, of which the p orbital along the axis of Vzz holds 0.54 electrons, and the two across it 0.45 each on average. These counts move charge from anions to cations, so they compare only between sites with like neighbours, and to about 0.03 electron. In our tests an imbalance of under 0.2 electron followed the gradient poorly. In a few test crystals an s electron was worth about +3.6 mm/s of shift, and a p electron −0.4.", "The remaining notes are on the crystal's structure and ground state.", "The magnetic order is undecided, since the lowest states are too close to rank with confidence.", "The electrons with a U may settle in several states, and this is the lowest that a search found in this cell."]}, "run_times": {"this_property": ["r²SCAN single point (12 atoms, 24 k-points, spin-polarised): 76 s on 4 vCPUs (Intel Xeon).", "r²SCAN single point, 2 runs (12 atoms, 90 k-points, spin-polarised): 69 s to 1.8 min each on 16 vCPUs (Intel Xeon).", "r²SCAN single point with electric field gradients (12 atoms, 90 k-points, spin-polarised): 39 s on 16 vCPUs (Intel Xeon).", "Together these used 62 vCPU-minutes."]}}